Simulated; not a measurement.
{"formula": "Sc2IrPd", "space_group": "Fm-3m", "property": "optical response and colour of a metal", "method": {"name": "r²SCAN", "program": "dft", "known_error": "In our tests on 21 metals, its reflectance near 633 nm missed the measured one by 4 percentage points in the median, but by 19 to 28 in copper, TiN and AuAl₂, and in an earlier test by 38 in VN."}, "notes": ["The spectrum is that of independent particles, without local fields or spin–orbit coupling. The free electrons' damping isn't calculated, but taken as 0.1 eV. The transitions between bands are smeared by 0.1 eV, and their lifetimes, which would smooth peaks and dips, are left out.", "A reflectance is a flat surface's at normal incidence, and the colour is that of its mirror reflection in daylight. They and ε are means over polarisations. The film is free-standing and has that mean ε, and the sunlight is AM1.5G. The sphere is far smaller than the wavelength, and a value for a range is a mean over photon energy.", "The lowest plasmon is taken as the first energy at which ε₁ rises through zero with an ε₂ under 2, or under 5 if that zero is sharp. The strongest peak of energy loss can lie far higher. Over 8 eV ε₁ often grazes zero, so the plasmon can be many eV wide, and another zero could have counted. Its energy hasn't been tested against measurement."], "values": {"unscreened_plasma_energy_of_free_electrons_eV": 5.81, "lowest_plasmon_eV": 11.13, "interband_onset_eV": null, "reflectance_percent": {"450 nm": 31, "550 nm": 52, "633 nm": 65, "650 nm": 67}, "permittivity_at_633_nm": {"ε1": -9.1, "ε2": 11}, "interband_ε2": {"0.5 eV": 16, "0.75 eV": 26, "1 eV": 36, "1.25 eV": 27, "1.5 eV": 21, "2 eV": 9.7, "3 eV": 7.0, "5 eV": 15}, "plasmonic_quality_−ε1/ε2_at_633_nm": 0.84, "colour_CIELAB": {"L*": 77, "a*": 7, "b*": 24, "C*": 25}, "sunlight_absorbed_by_an_opaque_piece_percent": 40, "daylight_through_a_10_nm_film_percent": 46, "absorption_of_a_small_sphere_in_water_um2_per_um3": {"400 to 700 nm": 25, "700 to 1350 nm": 5.0}, "mean_interband_ε2_from_800_to_2500_nm": 27}, "structure": {"cell": {"a": 6.498}, "sites": [["Sc", "8c", 0.25, 0.25, 0.25], ["Ir", "4a", 0, 0, 0], ["Pd", "4b", 0.5, 0.5, 0.5]], "relaxed_in": "r²SCAN", "starting_structure": "a calculated one from the Alexandria database"}, "ground_state": {"method": "r²SCAN", "program": "dft", "energy_above_hull_meV_per_atom": 0, "magnetic_order": "none"}, "notes_on_the_results": {"notes": ["The mean ε₁ first rises through zero at 2.51 eV, but with an ε₂ of 6.3 that is too damped to count as a plasmon. The lowest zero that is sharp, or has little loss, is the plasmon at 11.13 eV.", "Up to 8 eV, the mean ε₂ of the transitions between bands has local peaks of 36 at 1.0 eV and 18 at 4.7 eV. It is already over 1 at 0.3 eV, the lowest energy that is looked at, so no onset is given. A clear window, in which it stays under 1 just above the plasmon, is looked for only where the plasmon lies under 5 eV.", "Between 0.5 and 5 eV, a small sphere of it in water absorbs with its most prominent peak at 2.36 eV, where its cross-section for each volume is 37 μm² per μm³ and ε is −2.2 + 6.6i. The sphere's plasmon needs ε₁ near −3.5 and a small ε₂."]}, "run_times": {"this_property": ["r²SCAN single point with independent-particle optics (4 atoms, 1,024 k-points, 41 empty bands, k·p interpolation between the k-points): 2.4 min on 4 vCPUs (AMD EPYC)."]}}